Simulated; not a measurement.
{"solid": "NbAl3", "about": "A crystal that was tested as a rival to conductors in their atomic layer deposition. It may be unstable, or no solid at these temperatures. It was relaxed from a database's structure, with no shaking. No other forms were searched, so this needn't be the lowest or the usual one.", "method": "Plane-wave PAW DFT, with no Hubbard U or spin–orbit coupling. rev-vdW-DF2 made the structures, and the other functionals are single points on those. Each energy had a search for lower electronic states, and is extrapolated to no smearing. optB88-vdW is close kin to rev-vdW-DF2, so their agreement shows little, and RPBE has no dispersion, which leaves layered and molecular crystals strained or unbound. Every functional's thermal terms come from rev-vdW-DF2's harmonic phonons (by phonopy), at a fixed volume, with no electronic, magnetic or configurational entropy. Melting, sublimation and other changes of phase are ignored.", "lab_check": "Against 26 measured enthalpies of formation of silicides and aluminides, the mean absolute error was 0.032 eV an atom (5.9% of the mean size) in rev-vdW-DF2, 0.046 (8.6%) in r²SCAN+rVV10, 0.049 (9.1%) in optB88-vdW and 0.026 (4.8%) in RPBE. In rev-vdW-DF2, 226 differences between them of over 0.1 eV an atom (0.29 on average) were 15% off, and 100% had the right sign. So rev-vdW-DF2 met our pass mark (0.07 eV an atom and 15%, with differences under 50% off and 85% right in sign). Other solids weren't checked.", "formation_in_eV_an_atom": {"from": "solid Nb and solid Al", "static_energy": {"rev-vdW-DF2": -0.42, "r²SCAN+rVV10": -0.481, "optB88-vdW": -0.423, "RPBE": -0.42}, "agreement_on_that": "The methods agree on the sign, and range over 0.06 eV an atom, or 14% of their mean.", "enthalpy_at_298_K": {"rev-vdW-DF2": -0.416, "r²SCAN+rVV10": -0.477, "optB88-vdW": -0.418, "RPBE": -0.415}, "free_energy_at_200_°C": {"rev-vdW-DF2": -0.38, "r²SCAN+rVV10": -0.441, "optB88-vdW": -0.383, "RPBE": -0.38}, "free_energy_at_300_°C": {"rev-vdW-DF2": -0.372, "r²SCAN+rVV10": -0.433, "optB88-vdW": -0.375, "RPBE": -0.372}, "free_energy_at_400_°C": {"rev-vdW-DF2": -0.365, "r²SCAN+rVV10": -0.425, "optB88-vdW": -0.367, "RPBE": -0.364}}, "in_rev-vdW-DF2": {"space_group": "I4/mmm (139)", "volume_in_Å³_an_atom": 15.91, "shortest_distances_in_Å": {"Al–Al": 2.716, "Al–Nb": 2.716}, "structure": {"cell": {"a_Å": 3.842, "b_Å": 3.842, "c_Å": 5.096, "alpha": 112.145, "beta": 67.855, "gamma": 90.0}, "fractional_positions": "Al 0.5000 0.5000 0.0000; Al 0.2500 0.2500 0.5000; Al 0.7500 0.7500 0.5000; Nb 0.0000 0.0000 0.0000"}, "phonons": {"atoms_in_the_supercell": 36, "highest_in_cm⁻¹_with_no_LO–TO_splitting": 387, "zero_point_energy_in_eV_an_atom": 0.047, "entropy_at_298_K_in_J/K_a_mole_of_formula_units": 91.7}}, "run_times": ["rev-vdW-DF2 relaxation of a crystal (4 atoms): 5 s on 16 vCPUs (AMD EPYC).", "rev-vdW-DF2 single point, with a search for lower electronic states (4 atoms): 10 s on 16 vCPUs (AMD EPYC).", "r²SCAN+rVV10 single point, with a search for lower electronic states (4 atoms): 11 s on 16 vCPUs (AMD EPYC).", "optB88-vdW single point, with a search for lower electronic states (4 atoms): 9 s on 16 vCPUs (AMD EPYC).", "RPBE single point, with a search for lower electronic states (4 atoms): 7 s on 16 vCPUs (AMD EPYC).", "rev-vdW-DF2 forces for phonopy's finite displacements, in the DFT code (36 atoms): 43 s on 16 vCPUs (AMD EPYC)."]}